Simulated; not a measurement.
{"material": "amorphous SiO₂/largely crystalline HfO₂ with an oxide layer of 75% Nb and 25% Th", "family": "dipole layers between amorphous silica and largely crystalline hafnia", "design": {"dopant": "Nb", "codopant": "Th", "share": 25}, "added_cations_1e14_per_cm2": {"Nb": 5.44, "Th": 1.81}, "method": "Learned potentials made this structure. NEP89 quenched the two films, and PET-MAD relaxed them, and then, with every mass set to 25 u, melted the middle of the stack at 5000 K, held it at 3200 K for 4.5 ps, cooled it to 1400 K in 9 ps and then to 100 K, and relaxed it. r²SCAN at 500 eV (PAW, Γ point, dipole correction) then relaxed it for up to 12 steps, towards 0.12 eV/Å. Atoms tagged 0 stayed where the potentials put them, and those tagged 2 moved as one body. The undoped stacks' and crystalline oxides' values were calculated beforehand in the DFT code, with the same PAW files. A threshold shift is the vacuum step of a blank, which is the same stack with a layer of HfO₂, less this stack's.", "check_against_measurements": "This method missed its check: for six elements, differences between mean shifts were 0.32 V off, where 0.25 was allowed and predicting no change gives 0.44. That supports a large change's direction, and not its size. The other quantities are unchecked. No measured shift was compared for Nb. No measured shift was compared for Th.", "limits": "There is no silicon channel, gate metal or fixed charge, and the layer was put at the interface by hand. The potentials have no explicit long-range electrostatics. PET-MAD's energies favour large dipoles more than r²SCAN's do, so it probably exaggerates differences between layers. The slab's free faces can set its gap. The melt's height is fixed by an assumed volume for each oxide, which the added thickness mostly repeats.", "note": "This is one small glass. Its step scatters from glass to glass by 0.6 to 1.2 V, depending on the layer, so only the mean of many is a prediction. A state's shares are as the DFT code divides it among the atoms, and another division would give other shares.", "zero_of_the_shifts": "The blank only adds HfO₂ to HfO₂, which should shift nothing, yet its vacuum step lies 0.26 ± 0.05 V from that of the stack with no layer, for an unknown cause. So the zero of these shifts is unsure by about that much, and those from the blank were mostly more negative than the measured ones. This layer's mean shift is negative from the blank and positive from the stack with no layer, so the calculation doesn't show which way it moves a threshold.", "threshold_shift_of_all_cells_V": {"mean": -0.131, "standard_error": 0.058, "cells": 126, "mean_from_the_stack_with_no_layer": 0.15}, "r2SCAN": {"vacuum_step_hafnia_less_silica_eV": -1.489, "slab_gap_eV": 3.557, "highest_filled_state_shares": {"O": 0.95, "Si": 0.0, "Hf": 0.04, "Nb": 0.01, "Th": 0.0}, "lowest_empty_state_shares": {"O": 0.33, "Si": 0.0, "Hf": 0.04, "Nb": 0.63, "Th": 0.0}, "threshold_shift_V": -0.201, "largest_force_left_eV_per_angstrom": 0.346, "dopants": {"Nb": {"effective_coordination_number": 4.9, "oxygen_bond_angstrom": 1.937, "share_of_its_oxygens_on_Si": 0.22, "share_of_its_oxygens_on_Hf": 0.67}, "Th": {"effective_coordination_number": 5.47, "oxygen_bond_angstrom": 2.314, "share_of_its_oxygens_on_Si": 0.15, "share_of_its_oxygens_on_Hf": 0.77}}, "Si_O_Si_bridges": 43, "oxygens_on_one_Si": 10, "O_O_bonds": 0}, "structure_from_the_learned_potentials": {"cell_angstrom": [10.5, 10.5, 30.0], "elements": "O O O O O O O O O Si O O Si Si O Si Si Si O O O O O O O Si O O O O O Si O O O O O O O O O O Si Si Si O Si O O O Si O O O Si Si O O Si Si Si O Si O Si Si O O Si O Si Si O Hf O O O O O O O Hf Hf O O O Hf Hf O Hf O O O Hf Hf O Hf O O O Hf O O O O O O Hf O O O O Hf O O Hf O Hf Hf O O O O Hf O Hf O O O O O Hf O Hf Hf O Hf Hf O Hf O Hf O O O O Nb O O Th O O O O Nb Nb O O O Nb O Nb O O O O O O Nb O Th", "tags": "100100010010101110101101110110001101111000110010000000101110111110110000222121121221112121122211111112121211212221111122122112111222221221222122111111111111111111111111111", "positions_angstrom": [[2.004, 2.51, 10.365], [7.977, 2.748, 7.064], [0.426, 9.484, 7.646], [2.012, 9.71, 13.353], [2.584, 2.646, 5.936], [4.185, 0.449, 6.397], [9.515, 9.741, 5.459], [1.824, 5.743, 10.221], [2.039, 4.202, 7.962], [7.746, 1.691, 8.259], [10.203, 9.735, 12.401], [6.371, 1.012, 7.802], [2.44, 1.071, 9.714], [0.568, 9.525, 6.02], [7.326, 6.136, 12.84], [5.428, 5.402, 9.808], [1.677, 5.48, 11.847], [9.56, 9.828, 8.434], [5.755, 9.376, 11.033], [1.297, 8.131, 5.522], [8.563, 6.033, 10.392], [3.994, 0.59, 9.855], [8.597, 4.931, 5.822], [5.294, 1.414, 13.894], [7.488, 2.257, 9.718], [0.789, 2.695, 11.463], [0.085, 3.268, 6.434], [8.069, 8.284, 11.749], [6.158, 6.784, 10.421], [8.351, 9.051, 7.678], [9.152, 0.88, 8.264], [5.559, 10.349, 7.055], [10.054, 4.343, 16.011], [0.66, 4.21, 11.993], [2.138, 6.81, 7.698], [1.594, 0.016, 10.66], [9.592, 9.332, 9.937], [2.609, 3.145, 16.319], [3.019, 4.866, 12.573], [9.245, 4.48, 8.406], [2.243, 1.184, 8.088], [7.773, 6.522, 7.773], [7.528, 8.893, 16.169], [4.671, 8.432, 11.898], [9.147, 3.828, 6.898], [1.614, 5.299, 5.639], [4.564, 5.262, 12.539], [8.038, 7.598, 5.437], [1.598, 0.23, 5.686], [6.657, 4.666, 9.033], [1.607, 3.85, 6.444], [4.051, 5.562, 8.956], [10.165, 6.702, 6.802], [6.602, 9.758, 5.916], [8.31, 1.996, 11.066], [1.216, 6.734, 6.363], [1.033, 1.592, 12.643], [4.608, 6.914, 12.552], [4.664, 9.604, 9.811], [2.69, 1.112, 6.519], [7.534, 6.817, 11.382], [1.328, 6.754, 12.775], [8.957, 9.572, 11.401], [3.644, 8.512, 10.587], [1.138, 10.494, 12.261], [8.066, 5.465, 8.954], [5.126, 4.589, 11.174], [8.108, 0.443, 11.483], [8.619, 6.443, 6.4], [5.19, 9.317, 8.287], [2.451, 5.576, 8.71], [8.099, 9.102, 6.066], [5.534, 3.964, 22.746], [4.065, 7.464, 24.133], [2.769, 2.217, 24.508], [5.231, 10.314, 18.267], [5.211, 9.214, 24.559], [6.684, 6.929, 19.81], [4.494, 5.826, 21.072], [8.064, 3.965, 22.556], [3.933, 9.482, 20.349], [6.651, 5.714, 23.037], [1.4, 2.217, 23.034], [6.414, 9.939, 15.605], [5.624, 6.279, 15.838], [6.579, 2.262, 20.658], [1.402, 9.216, 23.031], [3.572, 9.208, 17.77], [10.463, 2.214, 24.56], [5.709, 0.372, 20.056], [1.536, 9.777, 16.345], [2.77, 9.219, 24.506], [2.768, 5.72, 24.507], [4.065, 0.464, 24.136], [0.644, 3.819, 19.789], [8.085, 1.724, 14.602], [0.102, 9.04, 17.437], [7.832, 0.127, 19.582], [7.765, 7.739, 15.025], [1.717, 8.204, 18.639], [7.872, 8.506, 19.478], [2.815, 7.466, 22.549], [10.463, 10.425, 18.91], [5.21, 5.713, 24.559], [4.135, 1.616, 20.407], [8.019, 5.717, 24.513], [1.032, 5.366, 18.116], [7.951, 3.094, 19.267], [0.284, 3.966, 22.747], [1.318, 9.373, 20.997], [0.286, 7.466, 22.746], [10.463, 9.216, 24.559], [9.316, 7.465, 24.139], [0.097, 7.24, 16.221], [1.37, 2.082, 20.913], [6.074, 6.187, 17.917], [8.894, 9.616, 16.579], [2.481, 0.474, 20.377], [4.064, 3.963, 24.137], [8.065, 0.466, 22.554], [9.597, 7.463, 18.689], [8.021, 2.218, 24.514], [8.066, 7.464, 22.555], [6.608, 2.874, 13.734], [3.882, 8.677, 15.852], [6.652, 2.216, 23.039], [6.387, 9.107, 20.927], [9.366, 8.797, 20.792], [6.538, 4.473, 19.052], [2.814, 0.466, 22.55], [5.537, 0.466, 22.747], [9.317, 0.464, 24.137], [0.286, 0.466, 22.743], [1.4, 5.717, 23.033], [4.845, 7.666, 20.561], [5.211, 2.215, 24.563], [6.653, 9.215, 23.036], [9.608, 0.384, 20.603], [5.539, 7.465, 22.746], [9.315, 3.965, 24.14], [8.02, 9.218, 24.512], [0.549, 7.622, 20.214], [2.812, 3.966, 22.552], [10.462, 5.716, 24.561], [0.941, 5.728, 20.824], [4.453, 4.909, 17.866], [9.826, 5.764, 17.198], [2.603, 3.916, 19.266], [4.52, 9.248, 13.299], [2.018, 7.883, 14.614], [9.363, 4.552, 18.91], [7.927, 5.822, 16.897], [4.484, 7.503, 18.555], [5.428, 4.608, 13.758], [4.749, 10.376, 14.848], [9.095, 2.608, 15.836], [7.624, 2.976, 12.126], [3.587, 0.779, 15.966], [7.013, 8.191, 17.565], [1.756, 1.492, 16.856], [9.474, 2.416, 20.382], [7.049, 5.973, 14.79], [2.582, 0.485, 18.371], [7.675, 4.137, 14.986], [8.191, 2.35, 17.42], [0.167, 1.57, 15.738], [2.63, 6.031, 15.932], [0.838, 2.46, 18.125], [2.694, 4.77, 17.249], [9.864, 2.318, 10.795], [4.552, 3.853, 20.268]]}, "structure_after_r2SCAN": {"cell_angstrom": [10.5, 10.5, 30.0], "elements": "O O O O O O O O O Si O O Si Si O Si Si Si O O O O O O O Si O O O O O Si O O O O O O O O O O Si Si Si O Si O O O Si O O O Si Si O O Si Si Si O Si O Si Si O O Si O Si Si O Hf O O O O O O O Hf Hf O O O Hf Hf O Hf O O O Hf Hf O Hf O O O Hf O O O O O O Hf O O O O Hf O O Hf O Hf Hf O O O O Hf O Hf O O O O O Hf O Hf Hf O Hf Hf O Hf O Hf O O O O Nb O O Th O O O O Nb Nb O O O Nb O Nb O O O O O O Nb O Th", "tags": "100100010010101110101101110110001101111000110010000000101110111110110000222121121221112121122211111112121211212221111122122112111222221221222122111111111111111111111111111", "positions_angstrom": [[1.952, 2.581, 10.325], [7.977, 2.748, 7.064], [0.426, 9.484, 7.646], [2.128, 10.082, 13.376], [2.584, 2.646, 5.936], [4.185, 0.449, 6.397], [9.515, 9.741, 5.459], [1.741, 5.812, 10.146], [2.039, 4.202, 7.962], [7.746, 1.691, 8.259], [10.335, 9.668, 12.423], [6.371, 1.012, 7.802], [2.445, 1.142, 9.705], [0.568, 9.525, 6.02], [7.206, 6.089, 12.779], [5.422, 5.386, 9.797], [1.484, 5.551, 11.738], [9.56, 9.828, 8.434], [5.719, 9.328, 10.971], [1.297, 8.131, 5.522], [8.56, 6.029, 10.39], [3.995, 0.643, 9.86], [8.597, 4.931, 5.822], [4.711, 1.55, 13.562], [7.413, 2.171, 9.736], [0.674, 2.782, 11.35], [0.085, 3.268, 6.434], [8.138, 8.244, 11.766], [6.153, 6.765, 10.39], [8.351, 9.051, 7.678], [9.152, 0.88, 8.264], [5.559, 10.349, 7.055], [9.501, 4.59, 15.822], [0.452, 4.299, 11.827], [2.138, 6.81, 7.698], [1.591, 0.105, 10.659], [9.628, 9.34, 9.943], [2.191, 3.283, 15.914], [2.801, 4.876, 12.431], [9.245, 4.48, 8.406], [2.243, 1.184, 8.088], [7.773, 6.522, 7.773], [6.87, 9.093, 15.865], [4.575, 8.381, 11.764], [9.147, 3.828, 6.898], [1.614, 5.299, 5.639], [4.343, 5.247, 12.398], [8.038, 7.598, 5.437], [1.598, 0.23, 5.686], [6.657, 4.666, 9.033], [1.607, 3.85, 6.444], [4.051, 5.562, 8.956], [10.165, 6.702, 6.802], [6.602, 9.758, 5.916], [8.265, 1.955, 11.075], [1.216, 6.734, 6.363], [0.882, 1.727, 12.577], [4.481, 6.857, 12.339], [4.632, 9.638, 9.776], [2.69, 1.112, 6.519], [7.514, 6.806, 11.372], [1.104, 6.834, 12.624], [9.034, 9.527, 11.428], [3.569, 8.545, 10.455], [1.152, 10.654, 12.245], [8.066, 5.465, 8.954], [5.034, 4.52, 11.118], [8.209, 0.407, 11.56], [8.619, 6.443, 6.4], [5.19, 9.317, 8.287], [2.451, 5.576, 8.71], [8.099, 9.102, 6.066], [4.959, 4.267, 22.419], [3.489, 7.768, 23.806], [2.194, 2.521, 24.181], [4.693, 10.591, 17.997], [4.636, 9.517, 24.232], [6.09, 7.212, 19.532], [3.886, 6.128, 20.766], [7.489, 4.269, 22.229], [3.346, 9.787, 20.043], [6.076, 6.017, 22.71], [0.825, 2.52, 22.706], [5.708, 10.094, 15.34], [5.069, 6.443, 15.56], [6.006, 2.571, 20.421], [0.826, 9.519, 22.704], [3.033, 9.529, 17.487], [9.887, 2.517, 24.233], [5.147, 0.666, 19.774], [0.836, 10.095, 15.968], [2.194, 9.522, 24.179], [2.193, 6.023, 24.18], [3.489, 0.767, 23.809], [0.066, 4.124, 19.52], [7.442, 1.725, 14.655], [-0.526, 9.355, 17.133], [7.248, 0.399, 19.306], [7.153, 7.917, 14.759], [1.117, 8.539, 18.31], [7.269, 8.788, 19.157], [2.239, 7.769, 22.222], [9.863, 10.776, 18.558], [4.634, 6.017, 24.232], [3.56, 1.91, 20.038], [7.444, 6.02, 24.185], [0.456, 5.668, 17.883], [7.386, 3.456, 19.082], [-0.291, 4.27, 22.42], [0.704, 9.694, 20.665], [-0.29, 7.77, 22.419], [9.888, 9.519, 24.232], [8.74, 7.769, 23.812], [-0.487, 7.504, 15.948], [0.808, 2.379, 20.593], [5.429, 6.445, 17.625], [8.227, 9.836, 16.307], [1.904, 0.773, 20.048], [3.488, 4.266, 23.81], [7.489, 0.769, 22.227], [9.005, 7.752, 18.38], [7.445, 2.521, 24.186], [7.491, 7.768, 22.227], [6.234, 2.863, 13.544], [3.213, 8.803, 15.624], [6.076, 2.519, 22.712], [5.802, 9.395, 20.622], [8.786, 9.082, 20.455], [5.909, 4.756, 18.77], [2.239, 0.769, 22.223], [4.961, 0.769, 22.42], [8.742, 0.768, 23.81], [-0.29, 0.769, 22.416], [0.824, 6.02, 22.706], [4.254, 7.957, 20.262], [4.636, 2.518, 24.236], [6.077, 9.518, 22.709], [9.033, 0.659, 20.282], [4.963, 7.768, 22.418], [8.739, 4.268, 23.813], [7.445, 9.521, 24.184], [-0.032, 7.919, 19.88], [2.236, 4.269, 22.225], [9.886, 6.019, 24.234], [0.366, 6.033, 20.53], [3.805, 5.151, 17.561], [9.289, 6.018, 16.96], [2.029, 4.214, 19.015], [4.38, 9.156, 13.139], [1.441, 8.034, 14.494], [8.774, 4.897, 18.705], [7.341, 6.016, 16.628], [3.89, 7.786, 18.268], [5.133, 4.65, 13.672], [4.089, 10.525, 14.462], [8.5, 2.796, 15.712], [7.559, 2.906, 12.145], [3.027, 0.877, 15.769], [6.386, 8.39, 17.274], [1.218, 1.719, 16.475], [8.924, 2.701, 20.11], [6.595, 6.063, 14.669], [1.963, 0.756, 18.057], [7.226, 4.149, 14.855], [7.682, 2.565, 17.341], [-0.376, 1.878, 15.384], [1.959, 6.145, 15.702], [0.369, 2.88, 17.717], [2.061, 4.842, 16.985], [9.781, 2.335, 10.674], [3.972, 4.144, 20.003]]}, "run_times": ["melt and quench of 2 cells with the learned potential PET-MAD, 64 runs (171 atoms): 2,318 to 5,538 s each on 4 vCPUs (AMD EPYC, Intel Xeon).", "r²SCAN relaxation, 128 runs (171 atoms): 137 to 704 s each on 16 vCPUs (AMD EPYC, Intel Xeon).", "HSE06 single point, 4 runs (171 atoms): 494 to 1,164 s each on 16 vCPUs (AMD EPYC, Intel Xeon)."]}